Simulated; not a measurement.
{"title": "On ZnF₂(110), SiCl₃(CH₃) hands one Cl to one Zn atom, and leaves with one of the surface's halogen atoms", "sort": "barrier of a ligand exchange", "process": "A model of a step in thermal atomic layer etching. Materials and reagents are varied systematically, so this pair needn't be a known or workable etch.", "equation": "F* + SiCl₃(CH₃) → Cl* + SiFCl₂(CH₃)", "notation": "A star marks what is bound to the surface. Each gas is the one written molecule, though some would condense or form dimers, as those of Al and Ga do strongly.", "surface": "ZnF₂(110). The reacting atom is one of the top Zn atoms, chosen for its low coordination. It starts with 5 F as neighbours, of which no F is terminal. Only paths that hand the ligand to that atom were searched.", "series": [{"series": "On fluorides and fluorinated surfaces, SiCl₃(CH₃) hands one Cl to a metal atom, and leaves with one of the surface's halogen atoms", "what_changes": "the surface", "here": "ZnF₂(110)"}, {"series": "On the (110) face of a rutile difluoride, SiCl₃(CH₃) hands one Cl to a metal atom, and leaves with one of the surface's halogen atoms", "what_changes": "the compound", "here": "ZnF₂"}, {"series": "On ZnF₂(110), a reagent hands one Cl to one Zn atom, and leaves with one of the surface's halogen atoms", "what_changes": "the reagent", "here": "SiCl₃(CH₃)"}, {"series": "On ZnF₂(110), a compound of Si hands one Cl to one Zn atom, and leaves with one of the surface's halogen atoms", "what_changes": "the ligands that stay", "here": "SiCl₃(CH₃)"}], "method": {"slab": "The slab was cut from the crystal, at r²SCAN+rVV10's lattice, as a stoichiometric and nonpolar one whose ending the learned potential PET-MAD chose. Both its sides were relaxed in r²SCAN+rVV10 before its lowest atoms were held. For this record DFT relaxed all but the 40 held atoms of the slab's 144 (Zn₄₈F₉₆), in a periodic cell of 13.24 by 14.13 Å at 62° (1.65 nm²) that is 27.5 Å high.", "dft": "Plane-wave PAW DFT, with a cutoff of 570 eV (around which the plane waves fade out), the Γ point alone, Gaussian smearing of 0.02 eV and a dipole correction. Each gas is one molecule in a box, at the same cutoff. Structures were converged on r²SCAN+rVV10's own forces, to 0.03 eV/Å unless a doubt says otherwise, by our optimiser, in which a learned potential only chooses the next point. Each energy is then a single point with a search for lower electronic states, magnetic ones included. The values in HSE06-D3(BJ), rev-vdW-DF2, RPBE and ωB97M-V are such single points on r²SCAN+rVV10's structures, and not those methods' own minima or saddles. RPBE has no dispersion term, so can put a state that dispersion binds, as it does a large adsorbed molecule, far too high.", "search": "Paths were searched with the potential PET-MAD (PET-MAD-S 1.6, learned from r²SCAN without spin), with D3(BJ) added. From 48 choices of reacting atoms it relaxed 205 poses with the bonds half made, tried to climb from 37 of them to saddles, and drove the bonds from 20 other starts, and found 19 paths, repeats included. The choices were of these sorts: Si goes to a bridging F that isn't bonded to that Zn atom; Si goes to a bridging F of the same Zn atom. 4 of the lowest paths were then tried in DFT. The record gives one that runs downhill from the gas if there is one, and otherwise the lowest, preferring those without side reactions. Each saddle has a negative curvature in DFT, and was followed down on both sides. A lower path, or another reaction altogether, may exist. Any barrier between the gas and the path's start wasn't searched for in DFT. Where a path's products lie above its saddle, it was ranked mostly by their energy in the potential. The potential also searched for deeper bound states, from about 30 starts in which the ligand had already passed.", "zero_point_terms": "They are harmonic, from the vibrations of 17 atoms at and around the reacting bonds, with all the others held.", "warnings": "The optimiser's points go through the program's interface for dynamics, which can warn of a trajectory's energy whenever the search jumps to an unrelated structure. A real change of electronic state at a given structure shows against its single point, and is then listed as a doubt."}, "known_errors": ["This sort missed our check against the temperatures at which chlorosilanes begin to exchange Cl for F on fluoride powders, which tests only an order. Over 14 cases, the path's highest point over the free reagent in r²SCAN+rVV10 put 16 of 22 like pairs (73%) in the measured order, where the mark was 75% and chance gives 50%. No other reagent or sort of surface was tested. Si(CH₃)₄, which doesn't react, lay above SiCl₄ on 5 of the 5 fluorides that have both values, where the mark was 5 of 6. No single step's measured barrier was found.", "A search with twice the effort and another seed led DFT to a highest saddle or a product over 0.1 eV lower in 8 of 28 repeated cases (by up to 1.19 eV), and to another sort of outcome in 3. On bare oxides alone, it found a lower one in 4 of 7. A finer k-mesh changed 14 cases' energies by 0.003 eV on average (0.4% of their mean size), and by at most 0.01.", "Molecules and crystals passed our check of the changes between like cases, against measured or tabulated enthalpies, which include the vibrations that these energies lack. r²SCAN+rVV10's mean errors, with their shares of the enthalpies' mean size, were 0.17 eV (5%) for 19 sublimations of halides, 0.10 eV (9%) for 13 gaseous dimers and adducts, 0.31 eV (33%) for 9 gas reactions that each exchange two to four F for Cl (half of it from InF₃ alone) and 0.33 eV (35%) for 4 reactions that form gaseous acetylacetonates. In the first two groups its values mostly lie above the enthalpies. On r²SCAN+rVV10's structures the four shares were 4, 8, 50 and 52% in HSE06-D3(BJ); 11, 10, 39 and 46% in rev-vdW-DF2; 43, 42, 41 and 53% in RPBE; 4, 5, 35 and 24% in ωB97M-V.", "Energies are electronic ones, extrapolated to no smearing, with no zero-point, thermal or entropy terms and no spin–orbit coupling. They hold for this slab and coverage, and the slab's size wasn't varied for this case."], "reacting_bonds": {"site_and_mechanism": "Si goes to a bridging F that isn't bonded to that Zn atom", "bonds_to_form": ["Cl146–Zn43", "Si145–F130"], "bonds_to_break": ["Si145–Cl146"]}, "outcome": "One saddle was found on the path. Off this path, a larger rise is the leaving molecule's desorption (with any later settling of the surface), after the exchange, from the most strongly bound state that a separate search found.", "values": [{"quantity": "barrier", "definition": "The energy of the saddle less that of the adsorbed complex. The path itself starts 0.30 eV above the latter, and no barrier between those two was calculated.", "eV": {"r²SCAN+rVV10": 0.8, "HSE06-D3(BJ)": 0.78, "rev-vdW-DF2": 0.73, "RPBE": 0.78, "ωB97M-V": 0.74}, "agreement": "The slab's 4 methods with dispersion span 0.07 eV, or 9% of r²SCAN+rVV10's value.", "zero_point_term_to_add_eV": {"r²SCAN+rVV10": 0.0}}, {"quantity": "saddle's energy from the gas", "definition": "The energy of the saddle less that of the reactants apart. It's negative where the saddle lies below the gas's level.", "eV": {"r²SCAN+rVV10": -0.24, "HSE06-D3(BJ)": -0.16, "rev-vdW-DF2": -0.07, "RPBE": 1.0, "ωB97M-V": -0.21}, "agreement": "The slab's 4 methods with dispersion agree on the sign, and span 0.17 eV, or 71% of r²SCAN+rVV10's value. RPBE, without dispersion, has the opposite sign to r²SCAN+rVV10.", "zero_point_term_to_add_eV": {"r²SCAN+rVV10": 0.01}}, {"quantity": "reverse barrier", "definition": "The energy of the saddle less that of the path's end.", "eV": {"r²SCAN+rVV10": 1.05, "HSE06-D3(BJ)": 1.01, "rev-vdW-DF2": 0.91, "RPBE": 0.81, "ωB97M-V": 1.02}, "agreement": "The slab's 4 methods with dispersion span 0.14 eV, or 13% of r²SCAN+rVV10's value.", "zero_point_term_to_add_eV": {"r²SCAN+rVV10": -0.01}}, {"quantity": "largest rise", "definition": "Each method's own largest rise from one state to a later one, between the reactants and the products, among the path's states that it calculated. In r²SCAN+rVV10 it's from the adsorbed complex to the saddle.", "eV": {"r²SCAN+rVV10": 0.8, "HSE06-D3(BJ)": 0.78, "rev-vdW-DF2": 0.73, "RPBE": 1.0, "ωB97M-V": 0.74}, "agreement": "The slab's 4 methods with dispersion span 0.07 eV, or 9% of r²SCAN+rVV10's value.", "zero_point_term_to_add_eV": {"r²SCAN+rVV10": 0.0}}, {"quantity": "adsorption energy", "definition": "The energy of the adsorbed complex less that of the reactants apart. It's negative where the gas binds, before it reacts. Only places near the reacting sites were searched.", "eV": {"r²SCAN+rVV10": -1.04, "HSE06-D3(BJ)": -0.94, "rev-vdW-DF2": -0.8, "RPBE": 0.22, "ωB97M-V": -0.95}, "agreement": "The slab's 4 methods with dispersion agree on the sign, and span 0.24 eV, or 23% of r²SCAN+rVV10's value. RPBE, without dispersion, has the opposite sign to r²SCAN+rVV10.", "zero_point_term_to_add_eV": {"r²SCAN+rVV10": 0.02}}, {"quantity": "reaction energy", "definition": "The energy of the products apart less that of the reactants apart. It's negative where the step releases energy. The surface after was relaxed from this path's end, and may not be in its lowest form.", "eV": {"r²SCAN+rVV10": -0.78, "HSE06-D3(BJ)": -0.72, "rev-vdW-DF2": -0.76, "RPBE": -0.53, "ωB97M-V": -0.79}, "agreement": "The slab's 4 methods with dispersion agree on the sign, and span 0.07 eV, or 9% of r²SCAN+rVV10's value. RPBE, without dispersion, has the same sign as r²SCAN+rVV10.", "zero_point_term_to_add_eV": {"r²SCAN+rVV10": 0.0}}, {"quantity": "reaction energy before anything leaves", "definition": "The energy of the path's end less that of the reactants apart.", "eV": {"r²SCAN+rVV10": -1.29, "HSE06-D3(BJ)": -1.17, "rev-vdW-DF2": -0.98, "RPBE": 0.19, "ωB97M-V": -1.23}, "agreement": "The slab's 4 methods with dispersion agree on the sign, and span 0.31 eV, or 24% of r²SCAN+rVV10's value. RPBE, without dispersion, has the opposite sign to r²SCAN+rVV10.", "zero_point_term_to_add_eV": {"r²SCAN+rVV10": 0.03}}, {"quantity": "desorption energy of what leaves", "definition": "The energy of the products apart less that of the path's end. It includes the surface's relaxation afterwards, and no barrier to it was searched for.", "eV": {"r²SCAN+rVV10": 0.52, "HSE06-D3(BJ)": 0.46, "rev-vdW-DF2": 0.23, "RPBE": -0.72, "ωB97M-V": 0.44}, "agreement": "The slab's 4 methods with dispersion agree on the sign, and span 0.29 eV, or 56% of r²SCAN+rVV10's value. RPBE, without dispersion, has the opposite sign to r²SCAN+rVV10.", "zero_point_term_to_add_eV": {"r²SCAN+rVV10": -0.02}}, {"quantity": "energy of the deepest bound state that a separate search found", "definition": "From the reactants apart. The potential proposed it, and DFT relaxed it. The way into it wasn't calculated. In it the exchange is done, and the molecule that is to leave is still adsorbed. It has the bonds Zn22–Cl146 2.31, Zn24–Cl146 2.32, Zn44–Cl147 2.58, Zn46–F130 2.20, F130–Si145 1.61, Si145–Cl147 2.07, Si145–Cl148 2.02 and Si145–C149 1.82 Å.", "eV": {"r²SCAN+rVV10": -1.88, "HSE06-D3(BJ)": -1.75, "rev-vdW-DF2": -1.55, "RPBE": -0.44, "ωB97M-V": -1.79}, "agreement": "The slab's 4 methods with dispersion agree on the sign, and span 0.33 eV, or 18% of r²SCAN+rVV10's value. RPBE, without dispersion, has the same sign as r²SCAN+rVV10."}, {"quantity": "rise from that state", "definition": "The energy of the leaving gas and the surface after the step, less that state's. It is the leaving molecule's desorption (with any later settling of the surface), after the exchange, from the most strongly bound state that a separate search found. It matters only if the molecule reaches that state. The other values count from the path's own states.", "eV": {"r²SCAN+rVV10": 1.1, "HSE06-D3(BJ)": 1.04, "rev-vdW-DF2": 0.79, "RPBE": -0.09, "ωB97M-V": 1.0}, "agreement": "The slab's 4 methods with dispersion span 0.31 eV, or 28% of r²SCAN+rVV10's value. RPBE, without dispersion, has the opposite sign to r²SCAN+rVV10."}], "rate_constants": {"about": "log₁₀ of rates in s⁻¹ over one saddle at one site, by harmonic transition-state theory. Each takes its method's energies, and r²SCAN+rVV10's quantum vibrations of the atoms that the zero-point terms cover, with those under 50 cm⁻¹ raised to that. The spread is that of the methods with dispersion. It isn't the whole error, since tunnelling, other paths, anharmonic motion and the other atoms' entropy are left out. None is given where a barrier is too low for the theory, or from a molecule that the method binds by under 3kT. They haven't been checked against measurements, and aren't rates of growth or etching.", "tables": [{"of": "From the gas over the saddle. It's for a free site and an ideal gas at 1 Torr, and holds while adsorbed molecules mostly desorb again. None is given where they would mostly fill the site.", "rates": [{"celsius": 150, "log10_per_second": {"r²SCAN+rVV10": 2.2, "HSE06-D3(BJ)": 1.3, "rev-vdW-DF2": 0.3, "RPBE": -12.5, "ωB97M-V": 2.0}, "spread_in_decades": 1.9}, {"celsius": 250, "log10_per_second": {"r²SCAN+rVV10": 1.9, "HSE06-D3(BJ)": 1.1, "rev-vdW-DF2": 0.3, "RPBE": -10.0, "ωB97M-V": 1.6}, "spread_in_decades": 1.6}, {"celsius": 350, "log10_per_second": {"r²SCAN+rVV10": 1.6, "HSE06-D3(BJ)": 1.0, "rev-vdW-DF2": 0.3, "RPBE": -8.3, "ωB97M-V": 1.5}, "spread_in_decades": 1.3}]}, {"of": "From the adsorbed complex over the saddle. The molecule can desorb instead, so this doesn't rank gases by how readily they react.", "rates": [{"celsius": 150, "log10_per_second": {"r²SCAN+rVV10": 2.3, "HSE06-D3(BJ)": 2.5, "rev-vdW-DF2": 3.2, "RPBE": null, "ωB97M-V": 3.1}, "spread_in_decades": 0.9}, {"celsius": 250, "log10_per_second": {"r²SCAN+rVV10": 4.1, "HSE06-D3(BJ)": 4.3, "rev-vdW-DF2": 4.8, "RPBE": null, "ωB97M-V": 4.7}, "spread_in_decades": 0.7}, {"celsius": 350, "log10_per_second": {"r²SCAN+rVV10": 5.4, "HSE06-D3(BJ)": 5.5, "rev-vdW-DF2": 5.9, "RPBE": null, "ωB97M-V": 5.9}, "spread_in_decades": 0.5}]}, {"of": "Backwards from the path's end over the saddle. The molecule can desorb instead, so this doesn't rank gases by how readily they react.", "rates": [{"celsius": 150, "log10_per_second": {"r²SCAN+rVV10": -0.7, "HSE06-D3(BJ)": -0.2, "rev-vdW-DF2": 1.0, "RPBE": null, "ωB97M-V": -0.3}, "spread_in_decades": 1.7}, {"celsius": 250, "log10_per_second": {"r²SCAN+rVV10": 1.7, "HSE06-D3(BJ)": 2.1, "rev-vdW-DF2": 3.0, "RPBE": null, "ωB97M-V": 2.0}, "spread_in_decades": 1.3}, {"celsius": 350, "log10_per_second": {"r²SCAN+rVV10": 3.3, "HSE06-D3(BJ)": 3.6, "rev-vdW-DF2": 4.4, "RPBE": null, "ωB97M-V": 3.6}, "spread_in_decades": 1.1}]}]}, "states": {"about": "All of these are r²SCAN+rVV10's, unless a key names another method. An atom's number is its place in the cell, and a bonded neighbour is any atom within about 1.3 times the sum of the covalent radii, which at a saddle can be a mere contact. Energies count from the surface before the step, with any arriving gas far away. An imaginary wavenumber is from DFT's curvature along a direction that the optimiser's model gave, so its size is a lower limit. Stiff vibrations are the harmonic ones above 1300 cm⁻¹, of the atoms around the reacting bonds alone. A slab's gap and edges are those of the whole thin slab at its k-points, surface states and underside included, so they aren't the material's own. Where a molecule has no bound empty level, its LUMO is a state of its box. The dipole is the whole cell's, and is positive where its positive end is on top.", "in_order": [{"state": "the surface before the step", "is": "a minimum", "bonded_neighbours_Å": {"Zn43": "F87 1.96, F100 2.00, F97 2.00, F120 2.00, F123 2.00", "F130": "Zn24 1.93, Zn22 1.93"}, "bader_charges_e": {"Zn43": 1.52, "F130": -0.75}, "gap_eV": {"r²SCAN+rVV10": 3.8, "HSE06-D3(BJ)": 5.56}, "band_edges_from_the_vacuum_eV": {"r²SCAN+rVV10": {"highest_filled": -8.33, "lowest_empty": -4.53}, "HSE06-D3(BJ)": {"highest_filled": -9.63, "lowest_empty": -4.06}}, "dipole_e_Å": -0.01}, {"state": "the arriving gas", "is": "a molecule of SiCH₃Cl₃", "lengths_Å": {"Si145–Cl146": 2.04}, "stiff_vibrations_per_cm": [1443, 1444, 3043, 3127, 3128], "bonded_neighbours_Å": {"Si145": "C149 1.84, Cl147 2.04, Cl146 2.04, Cl148 2.04", "Cl146": "Si145 2.04"}, "bader_charges_e": {"Si145": 2.99, "Cl146": -0.78}, "homo_lumo_gap_eV": {"r²SCAN+rVV10": 7.48, "HSE06-D3(BJ)": 8.03}}, {"state": "the adsorbed complex", "is": "a minimum off the path, the lowest that was found with the gas whole, which may lie at another site", "energy_eV": -1.04, "lengths_Å": {"Si145–Cl146": 2.03, "Cl148–Zn42": 2.58, "Cl147–Zn43": 2.59}, "stiff_vibrations_per_cm": [1416, 1427, 3037, 3125, 3149], "bonded_neighbours_Å": {"Zn42": "F83 1.99, F97 2.01, F120 2.01, F94 2.02, F117 2.03, Cl148 2.58", "Zn43": "F87 2.00, F97 2.01, F120 2.01, F100 2.02, F123 2.03, Cl147 2.59", "Si145": "C149 1.82, Cl146 2.03, Cl148 2.07, Cl147 2.07", "Cl146": "Si145 2.03", "Cl147": "Si145 2.07, Zn43 2.59", "Cl148": "Si145 2.07, Zn42 2.58"}, "bader_charges_e": {"Zn42": 1.5, "Zn43": 1.5, "Si145": 2.97, "Cl146": -0.76, "Cl147": -0.73, "Cl148": -0.73, "sum over the atoms from the gas": 0.14}, "gap_eV": {"r²SCAN+rVV10": 3.83, "HSE06-D3(BJ)": 5.6}, "dipole_e_Å": 0.58, "other_bonds_since_the_reactants": "Zn42–Cl148 and Zn43–Cl147 formed"}, {"state": "the path's start", "is": "a minimum", "energy_eV": -0.74, "lengths_Å": {"Cl146–Zn43": 2.56, "Si145–F130": 3.49, "Si145–Cl146": 2.1}}, {"state": "the saddle", "is": "a saddle", "energy_eV": -0.24, "lengths_Å": {"Cl146–Zn43": 2.39, "Si145–F130": 2.01, "Si145–Cl146": 2.24}, "angles_deg": {"Si145–Cl146–Zn43": 124, "Cl146–Si145–F130": 80}, "imaginary_wavenumber_per_cm": 70, "stiff_vibrations_per_cm": [1431, 1447, 3053, 3134, 3157], "bonded_neighbours_Å": {"Zn43": "F123 2.05, F100 2.05, F120 2.05, F87 2.05, F97 2.06, Cl146 2.39", "F130": "Si145 2.01, Zn24 2.09, Zn22 2.13", "Si145": "C149 1.84, F130 2.01, Cl148 2.07, Cl147 2.10, Cl146 2.24", "Cl146": "Si145 2.24, Zn43 2.39"}, "bader_charges_e": {"Zn43": 1.48, "F130": -0.83, "Si145": 2.96, "Cl146": -0.69}, "gap_eV": {"r²SCAN+rVV10": 3.02, "HSE06-D3(BJ)": 4.14}, "dipole_e_Å": -0.19}, {"state": "the path's end", "is": "a minimum", "energy_eV": -1.29, "lengths_Å": {"Cl146–Zn43": 2.19, "Si145–F130": 1.62, "Si145–Cl146": 3.79}, "stiff_vibrations_per_cm": [1428, 1438, 3033, 3122, 3137], "bonded_neighbours_Å": {"Zn43": "F120 2.07, F123 2.07, F87 2.12, F97 2.15, F100 2.16, Cl146 2.19", "F130": "Si145 1.62", "Si145": "F130 1.62, C149 1.82, Cl147 2.00, Cl148 2.10", "Cl146": "Zn43 2.19"}, "bader_charges_e": {"Zn43": 1.42, "F130": -0.88, "Si145": 3.07, "Cl146": -0.66}, "gap_eV": {"r²SCAN+rVV10": 2.92, "HSE06-D3(BJ)": 4.01}, "dipole_e_Å": 0.34, "other_bonds_since_the_reactants": "Zn48–Cl148 formed, and Zn22–F130 and Zn24–F130 parted"}, {"state": "the surface after the step", "is": "a minimum", "lengths_Å": {"Cl146–Zn43": 2.53}, "bonded_neighbours_Å": {"Zn43": "F87 2.03, F100 2.07, F97 2.07, F120 2.07, F123 2.07, Cl146 2.53", "Cl146": "Zn24 2.43, Zn22 2.44, Zn43 2.53"}, "bader_charges_e": {"Zn43": 1.48, "Cl146": -0.6}, "gap_eV": {"r²SCAN+rVV10": 3.8, "HSE06-D3(BJ)": 5.44}, "band_edges_from_the_vacuum_eV": {"r²SCAN+rVV10": {"highest_filled": -8.27, "lowest_empty": -4.47}, "HSE06-D3(BJ)": {"highest_filled": -9.44, "lowest_empty": -4.0}}, "dipole_e_Å": 0.06, "other_bonds_since_the_reactants": "Zn22–Cl146 and Zn24–Cl146 formed"}, {"state": "the leaving gas", "is": "a molecule of SiCH₃Cl₂F", "lengths_Å": {"Si145–F130": 1.58}, "stiff_vibrations_per_cm": [1443, 1446, 3039, 3123, 3130], "bonded_neighbours_Å": {"F130": "Si145 1.58", "Si145": "F130 1.58, C149 1.83, Cl148 2.03, Cl147 2.03"}, "bader_charges_e": {"F130": -0.87, "Si145": 3.1}, "homo_lumo_gap_eV": {"r²SCAN+rVV10": 7.93, "HSE06-D3(BJ)": 8.3}}]}, "structures": {"about": "Positions in Å of the reacting groups and the atoms that hold them, with the vacuum along +z. The minima and saddles are r²SCAN+rVV10's. The slab is periodic in its plane, so two bonded atoms may be printed a cell apart.", "the path's start": "Zn22 13.28 4.67 13.99; Zn24 13.28 7.81 13.94; Zn43 9.97 6.25 13.94; Zn48 16.58 6.24 13.80; F87 9.88 6.23 11.92; F97 11.22 4.66 13.93; F100 11.21 7.84 13.88; F120 8.73 4.65 14.02; F123 8.71 7.85 13.92; F130 13.18 6.26 15.12; Si145 11.05 6.14 17.88; Cl146 9.59 6.58 16.45; Cl147 10.01 6.02 19.62; Cl148 11.79 4.32 17.42; C149 12.30 7.47 17.94; H150 11.82 8.42 18.20; H151 13.04 7.24 18.70; H152 12.80 7.57 16.98", "the saddle": "Zn22 13.29 4.64 13.90; Zn24 13.30 7.87 13.88; Zn43 10.07 6.23 13.98; Zn48 16.60 6.24 13.82; F87 9.85 6.26 11.94; F97 11.29 4.62 13.60; F100 11.27 7.87 13.76; F120 8.79 4.64 14.05; F123 8.79 7.82 14.11; F130 13.05 6.28 15.23; Si145 12.61 6.10 17.18; Cl146 10.57 5.87 16.29; Cl147 11.81 5.40 18.99; Cl148 14.27 4.87 17.18; C149 13.02 7.86 17.53; H150 12.16 8.51 17.34; H151 13.28 7.92 18.59; H152 13.85 8.21 16.93", "the path's end": "Zn22 13.28 4.52 13.73; Zn24 13.27 7.96 13.71; Zn43 10.02 6.24 14.11; Zn48 16.59 6.24 13.91; F87 9.88 6.24 11.99; F97 11.30 4.58 13.68; F100 11.31 7.91 13.66; F120 8.74 4.62 13.99; F123 8.73 7.86 13.97; F130 13.63 6.23 15.41; Si145 14.29 6.29 16.89; Cl146 10.55 6.30 16.23; Cl147 13.92 4.56 17.82; Cl148 16.34 6.34 16.47; C149 13.75 7.79 17.77; H150 12.67 7.74 17.88; H151 14.22 7.84 18.75; H152 14.00 8.68 17.19", "the deeper bound state": "Zn22 13.30 4.65 14.03; Zn24 13.30 7.83 14.00; Zn43 10.00 6.23 13.78; Zn44 9.99 9.36 13.87; Zn46 10.00 12.50 13.84; F87 9.81 6.23 11.83; F97 11.23 4.64 13.80; F100 11.24 7.79 13.76; F120 8.78 4.68 14.14; F123 8.77 7.76 14.08; F130 10.03 12.28 16.03; Si145 9.73 11.20 17.19; Cl146 13.12 6.25 15.68; Cl147 10.35 9.38 16.42; Cl148 10.99 11.67 18.69; C149 7.97 11.17 17.65; H150 7.62 12.19 17.83; H151 7.38 10.73 16.84; H152 7.85 10.58 18.55"}, "run_times": ["search for a molecule's low forms with the learned potential OrbMol-v2, 2 runs (8 atoms): 15 to 17 s each on 8 vCPUs (AMD EPYC, Intel Xeon).", "search for the step's paths with the learned potential PET-MAD and D3(BJ) (152 atoms): 7,701 s on 16 vCPUs (AMD EPYC).", "r²SCAN+rVV10 relaxation, with the learned potential PET-MAD choosing the steps, 13 runs (144 to 152 atoms): 40 to 181 s each on 16 vCPUs (AMD EPYC, Intel Xeon).", "r²SCAN+rVV10 single point, with a search for lower electronic states, 16 runs (144 to 152 atoms): 68 to 265 s each on 16 vCPUs (AMD EPYC, Intel Xeon, Intel Xeon 6975P-C).", "r²SCAN+rVV10 relaxation of a molecule in the DFT code, with the learned potential PET-MAD choosing the steps, 3 runs (8 atoms): 42 to 61 s each on 8 vCPUs (AMD EPYC, Intel Xeon).", "r²SCAN+rVV10 single point of a molecule in the DFT code, with a search for lower electronic states, 5 runs (8 atoms): 34 to 70 s each on 8 vCPUs (AMD EPYC, Intel Xeon).", "r²SCAN+rVV10 search for saddles and their ends in the DFT code, with the learned potential PET-MAD choosing the steps (152 atoms): 1,385 s on 16 vCPUs (Intel Xeon).", "rev-vdW-DF2 single point of a molecule in the DFT code, with a search for lower electronic states, 4 runs (8 atoms): 39 to 59 s each on 8 vCPUs (AMD EPYC, Intel Xeon).", "RPBE single point of a molecule in the DFT code, with a search for lower electronic states, 4 runs (8 atoms): 21 to 33 s each on 8 vCPUs (AMD EPYC, Intel Xeon).", "HSE06-D3(BJ) single point of a molecule in the DFT code, with a search for lower electronic states, 4 runs (8 atoms): 44 to 61 s each on 8 vCPUs (AMD EPYC, Intel Xeon).", "ωB97M-V single point of a molecule in the DFT code, with a search for lower electronic states, 2 runs (8 atoms): 223 to 229 s each on 8 vCPUs (AMD EPYC).", "rev-vdW-DF2 single point, with a search for lower electronic states, 4 runs (144 to 152 atoms): 45 to 73 s each on 16 vCPUs (AMD EPYC).", "RPBE single point, with a search for lower electronic states, 4 runs (144 to 152 atoms): 37 to 52 s each on 16 vCPUs (AMD EPYC).", "HSE06-D3(BJ) single point, with a search for lower electronic states, 2 runs (144 to 152 atoms): 18 to 20 s each on one H100.", "ωB97M-V single point, with a search for lower electronic states, 2 runs (144 atoms): 36 to 44 s each on one H200.", "rev-vdW-DF2 single points on 4 structures in the DFT code, with a search for lower electronic states (152 atoms): 423 s on 16 vCPUs (AMD EPYC).", "RPBE single points on 4 structures in the DFT code, with a search for lower electronic states (152 atoms): 556 s on 16 vCPUs (Intel Xeon).", "HSE06-D3(BJ) single points on 4 structures in the DFT code, with a search for lower electronic states (152 atoms): 73 s on one H100.", "ωB97M-V single points on 4 structures in the DFT code, with a search for lower electronic states (152 atoms): 250 s on one H100.", "r²SCAN+rVV10 force constants by finite differences in the DFT code, 5 runs (144 to 152 atoms): 511 to 3,322 s each on 16 vCPUs (AMD EPYC, Intel Xeon).", "r²SCAN+rVV10 force constants by finite differences in the DFT code, 2 runs (8 atoms): 338 to 445 s each on 8 vCPUs (AMD EPYC, Intel Xeon).", "search for bound states with the learned potential PET-MAD and D3(BJ) (152 atoms): 342 s on 16 vCPUs (AMD EPYC).", "ωB97M-V single point, with a search for lower electronic states, 2 runs (144 to 152 atoms): 46 to 48 s each on one H100.", "HSE06-D3(BJ) single point, with a search for lower electronic states, 2 runs (144 atoms): 18 s each on one H200.", "search for low forms with the learned potential PET-MAD and D3(BJ) (144 atoms): 1,253 s on 16 vCPUs (Intel Xeon).", "r²SCAN+rVV10 relaxation of a molecule in the DFT code, with the learned potential OrbMol-v2 choosing the steps, 2 runs (8 atoms): 35 to 36 s each on 16 vCPUs (AMD EPYC).", "a run of the DFT code that needed more memory, 2 runs (8 atoms): 96 to 100 s each on 8 vCPUs (AMD EPYC).", "ωB97M-V single point of a molecule in the DFT code, with a search for lower electronic states, 2 runs (8 atoms): 15 to 22 s each on one H200."]}